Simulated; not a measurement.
{"formula": "ReO3F", "space_group": "P2/c", "property": "effective masses", "method": {"name": "r²SCAN+rVV10 without spin–orbit coupling or phonons, as the bare bands' conductivity masses, averaged over each edge's carriers at 300 K", "program": "The DFT code and BoltzTraP2 26.3.1"}, "notes": ["A carrier's mass is the harmonic mean over directions.", "The distance to the next band is the least at one k-point, among the states within 0.1 eV of the edge.", "Spin–orbit coupling on its heavy atoms can change the masses markedly.", "Coordinates of k are in the reciprocal axes of the conventional cell.", "The remaining notes are on the crystal's structure and ground state.", "The gap in r²SCAN+rVV10 is typically 20 to 30% too narrow, by our tests."], "caution": "Some of these results are doubtful; see the notes after them.", "structure": {"cell": {"a": 6.741, "b": 5.906, "c": 10.182, "beta": 90.05}, "sites": [["Re", "2e", 0, 0.0553, 0.25], ["Re", "4g", 0.3344, 0.2834, 0.8644], ["O", "2f", 0.5, 0.5507, 0.25], ["O", "4g", 0.1494, 0.2298, 0.1652], ["O", "4g", 0.1655, 0.032, 0.8908], ["O", "4g", 0.1881, 0.4993, 0.9107], ["O", "4g", 0.485, 0.2412, 0.9937], ["F", "2f", 0.5, 0.9553, 0.25], ["F", "4g", 0.1669, 0.234, 0.6877]], "relaxed_in": "r²SCAN+rVV10", "starting_structure": "a calculated one from the Materials Project"}, "values": {"electron_mass_mₑ": 4.2, "electron_masses_by_direction_mₑ": {"at 3° from a": 2.4, "at 3° from the normal to the ab plane": 5.8, "along b": 7.9}, "electron_density_of_states_mass_mₑ": 4.4, "effective_density_of_conduction_states_at_300_K_per_cm3": 2.3e+20, "conduction_bottom_at": "zone-boundary point k = (0.5, 0, 0)", "distance_to_the_next_conduction_band_eV": 0.0, "hole_mass_mₑ": 13, "hole_masses_by_direction_mₑ": {"along [10−1]": 6.2, "along b": 29, "at 24° from [101]": 34}, "hole_density_of_states_mass_mₑ": 16, "effective_density_of_valence_states_at_300_K_per_cm3": 1.6e+21, "valence_top_at": "near k = (0, 0.17, 0)", "distance_to_the_next_valence_band_eV": 0.0}, "ground_state": {"method": "r²SCAN+rVV10", "program": "dft", "energy_above_hull_meV_per_atom": 0, "magnetic_order": "none"}, "notes_on_the_results": {"on_the_method": {"known_error": "We have no test on bands as narrow as its electrons' and holes', whose masses depend strongly on the functional, and whose real carriers often hop as small polarons."}}, "run_times": {"this_property": ["r²SCAN+rVV10 single point with band energies, 5 runs (30 atoms, 24 k-points): from 15 s (bands at 42 k-points) to 44 s (bands at 320 k-points) on 16 vCPUs (AMD EPYC), summing to 2.7 min.", "r²SCAN+rVV10 single point with band energies (30 atoms, 24 k-points, bands at 1 k-point): 17 s on 4 vCPUs (AMD EPYC).", "BoltzTraP2, band interpolation and Boltzmann transport (30 atoms, 16 bands, 433 irreducible k-points): 6 s on 4 vCPUs (AMD EPYC).", "Together these used 45 vCPU-minutes."]}}